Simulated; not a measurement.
{"formula": "Ni2P", "space_group": "P-62m", "property": "relaxed structure and ground state", "method": {"name": "r²SCAN", "program": "VASP 6.6.1", "in_general": "The crystal is relaxed with density functional theory in VASP, a plane-wave PAW code, using r²SCAN, a meta-GGA functional, with spin. DFT starts from a learned potential's guess (PET-MAD or PET-OMat) where that lies near the starting structure, and from the starting structure too where the guess goes far. A few collinear magnetic orders are tried wherever a moment survives, and the relaxation keeps the starting symmetry unless such an order lowers it. All this is at 0 K, for perfectly ordered crystals, without zero-point energy, spin–orbit coupling, a Hubbard U or long-range dispersion forces. VASP gives the energies, forces and stresses, and our own optimiser moves the atoms and the cell, with the stress corrected for the finite cutoff."}, "structure": {"cell": {"a": 5.81, "c": 3.351}, "sites": [["Ni", "3f", 0.4007, 0, 0], ["Ni", "3g", 0.741, 0, 0.5], ["P", "1a", 0, 0, 0], ["P", "2d", "1/3", "2/3", 0.5]], "relaxed_in": "r²SCAN", "starting_structure": "a measured one from the Crystallography Open Database", "before_relaxation": {"space_group": "P-62m", "cell": {"a": 5.859, "c": 3.382}, "sites": [["Ni", "3f", 0.4043, 0, 0], ["Ni", "3g", 0.7425, 0, 0.5], ["P", "1a", 0, 0, 0], ["P", "2d", "1/3", "2/3", 0.5]]}}, "values": {"volume_Å3_per_atom": 10.88, "density_g_per_cm3": 7.55, "formation_energy_eV_per_atom": -0.485, "cohesive_energy_eV_per_atom": 4.71, "band_gap_eV": 0.0, "magnetic_order": "none"}, "measured": ["Measured at an unlisted temperature: a = 5.859 Å and c = 3.382 Å (Arkiv foer Kemi 23, 335, 1965; COD 1537576). The relaxed volume is 2.6% smaller. In the measured cell, the relaxed fractional coordinates put every atom within 0.03 Å of its measured place."], "notes_on_the_results": {"notes": ["Relaxed Ni₂P: space group P-62m, 9 atoms in the primitive cell, 10.88 Å³ per atom, 7.55 g/cm³", "Neighbours: Ni1 has 5 P (1 at 2.33 and 4 at 2.44 Å) and 6 Ni (2 at 2.59 and 4 at 2.64 Å). Ni2 has 4 P (2 at 2.18 and 2 at 2.25 Å) and 8 Ni (2 at 2.59, 2 at 2.61 and 4 at 2.64 Å) [NiP₄ tetrahedron, angles 96 to 115°]. P1 has 9 Ni (6 at 2.25 and 3 at 2.33 Å) [PNi₉ tricapped trigonal prism]. P2 has 9 Ni (3 at 2.18 and 6 at 2.44 Å) [PNi₉ tricapped trigonal prism].", "Formation energy: −0.485 eV per atom, from ferromagnetic fcc Ni (space group Fm-3m) and black P (space group Cmce; measured enthalpies usually start from red P or else from white P, which lies higher).", "Cohesive energy: 4.71 eV per atom, from free atoms. The elements' own are Ni 4.63, P 3.40. These all leave out spin–orbit coupling, which usually lowers a free atom's energy more than a bound one's, and so would probably lower the crystal's cohesive energy by up to about 0.06 eV per atom.", "Magnetism: no moments. No lower state came from starting with parallel or opposed spins.", "Band gap (r²SCAN): none, so it is a metal. The density of states at the Fermi level, averaged over about 0.1 eV, is 0.64 per eV per atom."]}, "run_times": {"this_calculation": ["VASP, r²SCAN single point, 9 runs (9 atoms): from 2.2 min (96 k-points, spin-polarised, light settings) to 10 min (360 k-points, spin-polarised, light settings) on 4 vCPUs (AMD EPYC), summing to 47 min.", "VASP, r²SCAN single point, 2 runs (18 atoms, 180 k-points, spin-polarised, light settings): 7.6 to 11 min each on 16 vCPUs (AMD EPYC).", "The learned potential PET-OMat, finite-difference Hessian to precondition DFT's relaxation, 2 runs (9 atoms): 9 to 12 s each on 4 vCPUs (AMD EPYC).", "VASP, r²SCAN relaxation, 2 runs (9 atoms): 3.6 min (225 k-points, 4 steps) and 3.9 min (588 k-points, 2 steps) on 16 vCPUs.", "VASP, r²SCAN single point with band energies (9 atoms, 588 k-points, bands at 120 k-points): 3.2 min on 16 vCPUs (Intel Xeon).", "Together these used 11 vCPU-hours."]}}